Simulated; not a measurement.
{"formula": "Y2Ni2In", "space_group": "Cmmm", "property": "surface energy and work function", "of": {"face": "(0 1 0)", "terminations": ["Y, with Ni at 0.90 Å beneath it as cut", "In, with Y at 1.95 Å beneath it as cut"]}, "method": {"name": "r²SCAN on a slab", "program": "dft", "known_error": "In our r²SCAN tests, work functions were 0.2 eV too low on average and up to 0.7 (37 faces of 16 crystals), and five elements' mean surface energies within 21% of measurement; compounds' are untested."}, "notes": ["The slab has no spin, so any moment that Ni would take up at the face is left out.", "The surface stress is rough: in our test on one face of a metal, it went from 0.8 to 1.9 N/m with the mesh and the thickness.", "The cut breaks 28.0 Y–In (3.31 Å) and 7.0 Ni–In (2.85 Å) bonds per nm², for the two new faces together.", "The slab's two sides differ, so its energy and stress are their means, and any pair of numbers is in the order of the terminations.", "The slab is bare and stoichiometric. A learned potential (PET-OMat) chose its cut and starting positions, from which r²SCAN relaxed it, with its middle held. A reconstruction may have been missed, and no other thickness was tried."], "structure": {"cell": {"a": 3.856, "b": 14.214, "c": 3.71}, "sites": [["Y", "4i", 0, 0.1372, 0], ["Ni", "4j", 0, 0.2995, 0.5], ["In", "2c", 0.5, 0, 0.5]], "relaxed_in": "r²SCAN", "starting_structure": "a calculated one from the Materials Project", "slab": {"atoms": 10, "thickness_A": 14.2, "surface_cell": {"a": 3.71, "b": 3.86, "gamma": 90.0}}}, "values": {"mean_surface_energy_J_per_m2": 1.25, "work_function_eV": [2.81, 4.15], "mean_tensile_surface_stress_averaged_over_directions_N_per_m": 0.5, "outer_atoms_move_out_from_slab_middle_A": [{"Y": -0.06}, {"In": -0.11}]}, "ground_state": {"method": "r²SCAN", "program": "dft", "energy_above_hull_meV_per_atom": 0, "magnetic_order": "none"}, "run_times": {"this_property": ["The learned potential PET-OMat, first guess at the structure, which DFT may not use (5 atoms): 10 s on 4 vCPUs (AMD EPYC).", "The learned potential PET-OMat, screening and relaxations of candidate slabs, 3 runs (at most 112 atoms): from 24 s (1 face) to 79 s (12 faces) on 16 vCPUs (Intel Xeon), summing to 2.2 min.", "r²SCAN relaxation in a fixed cell, 4 runs (cell with vacuum, 5 steps): from 20 s (10 atoms, 100 k-points) to 81 s (40 atoms, 30 k-points) on 16 vCPUs, summing to 3.1 min.", "r²SCAN single point, 4 runs: from 44 s (5 atoms, 2,160 k-points) to 49 s (10 atoms, 225 k-points, cell with vacuum) on 4 vCPUs (AMD EPYC), summing to 3.1 min.", "r²SCAN single point, 4 runs: from 25 s (10 atoms, 1,080 k-points) to 88 s (40 atoms, 60 k-points, cell with vacuum) on 16 vCPUs (AMD EPYC), summing to 3.4 min.", "Together these used 2.5 vCPU-hours.", "These runs were for 4 cuts of its faces together."]}}